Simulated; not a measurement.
{"material": "amorphous Sc₂O₃", "defect": "Yb in place of Sc", "method": "These results are calculated by density functional theory, in the hybrid HSE06 unless a key names another functional. The film is modelled by 6 periodic cells, with no surface, which were chosen from 11 for a low energy and a wide gap. First the learned potential PET-MAD-S 1.6 quenched them from the melt at about 300 K/ps, with springs to keep hot anions from pairing. r²SCAN then aged each by keeping whichever of over 100 local disturbances lowered it, and r²SCAN+rVV10 relaxed it to zero stress. Plain r²SCAN then relaxed its atoms once more. Each site is a random Sc atom of a cell. The film only relaxes about the defect, and isn't melted or annealed with it, so an impurity that was there during growth may be bonded otherwise. Our plane-wave PAW DFT code relaxed each charge at fixed volume and spin, first in r²SCAN (500 eV) from distorted starts and from the neighbouring charges' structures, and then in HSE06 (450 eV) from the best of those, at Γ. Spin–orbit coupling and zero-point motion are left out. Charged cells have Kumagai and Oba's correction, and vertical levels that of Gake et al., both in our own code, with the film's dielectric constants from perturbation theory in r²SCAN, at Γ in one to three of its cells.", "known_error": "In our tests, mostly on vacancies, H and main-group guests in oxides and nitrides, a site's thermodynamic level in HSE06 moved by 0.05 eV in VASP at the same structures (root mean square), by 0.2 in a cell four times as large, and by 0.2 with 60% more starts, which moved a mean of six sites by 0.1. Most hardly moved, and a few by 1 eV or more. Those starts moved HSE06's vertical levels by 0.4 eV, and formation energies in both HSE06 and r²SCAN by 0.2, apart from two sites in Si₃N₄. Where we compared them, HSE06's gaps of such cells lay from about 1.5 eV under measured ones (SiO₂ and AlN) to about 1 over (Nb₂O₅), so whether a level near an edge is in a real film's gap isn't settled.", "check_against_measurements": "In HSE06, eleven vertical levels in amorphous oxides were 0.9 eV from measured absorption, photoemission and detrapping energies (root mean square), which misses our bar of 0.6, though an absorption also has the attraction that these leave out. The error in a change was 1.2 eV, against 2.1 for predicting none. HSE06's thermodynamic levels in two silicate glasses failed against redox potentials in melts: under 80% of pairs were in order, and changes were worse than predicting none. A melt compensates each charge and these cells don't, and the errors follow the defect's charge, by about 1 eV for each unit.", "warnings": ["Where a relaxed state has an unpaired hole on the film's anions, its spin was only tried parallel to the 4f shell's."], "definitions": "A level is the Fermi level at which two relaxed charges are equal in energy, whatever barrier lies between them. A vertical level keeps the atoms of its first charge, and has no attraction between electron and hole. Each method's edges are its own highest filled and lowest empty levels of the same cell with nothing added. They can be tail states, and they and the film's own traps can lie on the miscoordinated atoms that a fast quench leaves. U is the level at which a charge gains an electron less that at which it loses one. It is given only at sites where every carrier is on or beside the defect, and the spin on the Yb changes in both steps with no bond between anions made or broken, so its mean needn't be the difference of the mean levels. A carrier counts as spread if under about half of it lies in a sphere of 15 atoms' volume. So small a cell can't hold a shallow, hydrogen-like state. A state with no unpaired electron is spin-restricted. Each method has its own state of each charge, which is the lowest that it found, except that one with a spread carrier has to be 0.7 eV lower to count, and one with a carrier trapped elsewhere 0.5 eV. Charges that weren't tried can be lower, as the film itself can trap further carriers. A bond is any contact within 0.45 Å of the covalent radii's sum that no third atom bridges at over 80°. Formation energies have the Fermi level at the method's own valence edge, and exchange atoms with fcc Yb and hcp Sc. They leave out what the glass itself gained, where undoing the defect shows a gain. If the Yb held all the change, its formal valence would be the charge plus 3.", "charges_tried": ["+1", "0", "−1"], "sites": 6, "levels": [{"charges": "+1/0", "above_valence_edge_in_hse06_ev": {"mean": 0.75, "standard_deviation": 0.17, "sites": 6}, "below_conduction_edge_in_hse06_ev": {"mean": 4.73, "standard_deviation": 0.21, "sites": 6}, "above_valence_edge_by_site_in_hse06_ev": [0.87, 0.85, 0.69, 0.76, 0.91, 0.46], "above_valence_edge_where_all_carriers_are_on_or_beside_the_defect_in_hse06_ev": {"mean": 0.63, "standard_deviation": 0.16, "sites": 3}, "above_valence_edge_in_r2scan_ev": {"mean": 0.14, "standard_deviation": 0.09, "sites": 6}, "notes_on_hse06": ["At 3 of the 6 sites a carrier lies mainly on the film's atoms beyond the defect's first neighbours at charge +1, in a trap that the film has anyway or that the defect made.", "At 3 of the 6 sites the spin changes on the atoms beside the Yb, and hardly on the Yb itself."]}, {"charges": "0/−1", "above_valence_edge_in_hse06_ev": {"mean": 4.6, "standard_deviation": 0.19, "sites": 6}, "below_conduction_edge_in_hse06_ev": {"mean": 0.88, "standard_deviation": 0.3, "sites": 6}, "above_valence_edge_by_site_in_hse06_ev": [4.42, 4.4, 4.87, 4.72, 4.49, 4.69], "above_valence_edge_in_r2scan_ev": {"mean": 3.08, "standard_deviation": 0.13, "sites": 6}}], "vertical_levels": [{"from_charge": "+1", "to_charge": "0", "above_valence_edge_in_hse06_ev": {"mean": 2.07, "standard_deviation": 0.19, "sites": 3}, "below_conduction_edge_in_hse06_ev": {"mean": 3.38, "standard_deviation": 0.26, "sites": 3}, "above_valence_edge_by_site_in_hse06_ev": [null, null, 2.15, 2.2, null, 1.85], "notes_on_hse06": ["At 3 of the 6 sites there is no value, as a carrier lay away from the defect, the orbital nearest the gap wasn't the defect's, the changed state wasn't found on it, or a calculation failed. The mean leaves such sites out."]}, {"from_charge": "0", "to_charge": "−1", "above_valence_edge_in_hse06_ev": {"mean": 5.54, "standard_deviation": 0.17, "sites": 6}, "below_conduction_edge_in_hse06_ev": {"mean": -0.06, "standard_deviation": 0.27, "sites": 6}, "above_valence_edge_by_site_in_hse06_ev": [5.41, 5.34, 5.75, 5.67, 5.44, 5.65], "notes_on_hse06": ["At 4 of the 6 sites it lies within the conduction band."]}, {"from_charge": "−1", "to_charge": "0", "above_valence_edge_in_hse06_ev": {"mean": 3.57, "standard_deviation": 0.19, "sites": 6}, "below_conduction_edge_in_hse06_ev": {"mean": 1.92, "standard_deviation": 0.3, "sites": 6}, "above_valence_edge_by_site_in_hse06_ev": [3.39, 3.37, 3.87, 3.65, 3.49, 3.63]}], "states_in_hse06": [{"charge": "+1", "sites_by_where_its_carriers_lie": {"some trapped elsewhere in the film": 3, "on or beside the defect": 3}, "sites_where_it_is_the_lowest_of_the_charges_tried_somewhere_in_the_gap": 6, "sites_by_unpaired_electrons": {"2": 6}, "sites_by_element_with_most_spin": {"Yb": 6}, "the_guests_spin_and_bonds_are_of": "the 3 of these sites with no carrier elsewhere", "spin_on_the_added_Yb_where_the_state_has_unpaired_electrons": {"mean": 0.98, "standard_deviation": 0.01, "sites": 3}, "bonds_of_the_added_Yb": {"O": {"mean_number": 6.3, "mean_length_angstrom": 2.24}}, "formation_energy_in_r2scan_ev": {"mean": 1.07, "standard_deviation": 0.27, "sites": 6}}, {"charge": "0", "sites_by_where_its_carriers_lie": {"on or beside the defect": 6}, "sites_where_it_is_the_lowest_of_the_charges_tried_somewhere_in_the_gap": 6, "sites_by_unpaired_electrons": {"1": 6}, "sites_by_element_with_most_spin": {"Yb": 6}, "spin_on_the_added_Yb_where_the_state_has_unpaired_electrons": {"mean": 0.99, "standard_deviation": 0.0, "sites": 6}, "bonds_of_the_added_Yb": {"O": {"mean_number": 6.3, "mean_length_angstrom": 2.27}}, "formation_energy_in_r2scan_ev": {"mean": 1.2, "standard_deviation": 0.27, "sites": 6}}, {"charge": "−1", "sites_by_where_its_carriers_lie": {"on or beside the defect": 6}, "sites_where_it_is_the_lowest_of_the_charges_tried_somewhere_in_the_gap": 6, "sites_by_unpaired_electrons": {"0": 6}, "bonds_of_the_added_Yb": {"O": {"mean_number": 6.2, "mean_length_angstrom": 2.35}}, "formation_energy_in_r2scan_ev": {"mean": 4.28, "standard_deviation": 0.26, "sites": 6}}], "film": {"cells": 6, "atoms_in_a_cell": {"O": 63, "Sc": 42}, "atoms_of_all_its_cells_by_number_of_bonds_in_r2scan": {"O": {"3": 54, "4": 289, "5": 35}, "Sc": {"5": 50, "6": 171, "7": 31}}, "density_in_r2scan_rvv10_g_per_cm3": 3.82, "static_dielectric_constant_in_r2scan": 20.23, "electronic_dielectric_constant_in_r2scan": 4.37, "gap_in_hse06_ev": 5.48, "gap_in_r2scan_ev": 4.2, "cells_found_to_trap_one_hole_stably_with_nothing_added_in_hse06": "6 of 6", "level_of_that_hole_above_valence_edge_in_hse06_ev": {"mean": 0.9, "standard_deviation": 0.07, "sites": 6}, "cells_found_to_trap_one_electron_stably_with_nothing_added_in_hse06": "6 of 6", "level_of_that_electron_above_valence_edge_in_hse06_ev": {"mean": 4.99, "standard_deviation": 0.14, "sites": 6}}, "run_times": ["a batch of r²SCAN relaxations in our DFT code, 59 runs (105 atoms): 13 to 7,456 s each on 16 vCPUs (AMD EPYC, Intel Xeon).", "a batch of HSE06 relaxations in our DFT code, 35 runs (105 atoms): 26 to 51,802 s each on 16 vCPUs (AMD EPYC).", "a step, with no result as it passed its time limit: 54,004 s on 16 vCPUs (AMD EPYC).", "a batch of HSE06 single points in our DFT code, 6 runs (105 atoms): 1,795 to 10,162 s each on 16 vCPUs (AMD EPYC)."]}